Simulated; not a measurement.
{"formula": "Rb2La2CeS6", "space_group": "C2/m", "property": "orbital make-up of the electronic states", "method": {"name": "r²SCAN+rVV10, with Löwdin's projections of the states", "program": "our DFT code", "known_error": "In our tests on 61 crystals, our DFT code and VASP agreed within 0.05 eV on a centre and 1 point on a share nine times in ten, but another choice of orbitals often changes a share by 10 to 60% of itself, and typically moves a centre by 0.1 eV, or by 0.3 for an early metal's d and 0.7 for a metal's p."}, "notes": ["Our DFT code projects the states on free atoms' orbitals, made orthogonal by Löwdin's method, and our own script averages over energy, so counts and shares are approximate.", "A shell's centre is the mean energy of the middle 80% of its filled states, over all its element's atoms, and its marks are the means around their 10% and 90% points. Its count includes its share of the bonds, so a formally empty shell has one too.", "Energies are from the valence-band top, and states are counted down to −12 eV, or −17 for Rb 4p, La 5d, Ce 5d and S 3p. A shell may have gaps between its marks, so its centre is a mean and needn't be a level. Weight in a distant band can pull a mark far out, and the centre too.", "The shares of the highest filled and the lowest empty state are means over any states that are degenerate with them. Those within 0.3 eV can differ, since a flatter band nearby can outweigh that state.", "The rest of the states lies in shells that aren't named, such as most elements' outer s, or in no orbital, as between the atoms. Most metals' empty p shells aren't projected on, so their neighbours' counts and shares take in part of that weight.", "The d shells of La and Ce are wide enough to take in part of the neighbours' states, so their weight in the filled states can be too high.", "The f shell of La is empty in the free atom, so its count is mixed in from other states, and its weight in the filled states depends much on the projection.", "These states are calculated without spin–orbit coupling, which would split Ce 4f and Rb 4p.", "The remaining notes are on the crystal's structure and ground state.", "r²SCAN leaves the 4f electron of trivalent Ce at the Fermi level, which can make an insulator a metal. A partly filled 4f shell has several states in r²SCAN, and a calculation can end in one that is up to 0.1 eV per atom above the lowest.", "The gap in r²SCAN+rVV10 is typically 20 to 30% too narrow, by our tests."], "caution": "The crystal's structure or ground state is in some doubt; see the notes after the results.", "structure": {"cell": {"a": 7.33, "b": 12.587, "c": 8.052, "beta": 107.76}, "sites": [["Rb", "4g", 0, 0.1699, 0], ["La", "4h", 0, 0.3345, 0.5], ["Ce", "2c", 0, 0, 0.5], ["S", "4i", 0.2489, 0, 0.308], ["S", "8j", 0.2225, 0.1607, 0.6916]], "relaxed_in": "r²SCAN+rVV10", "starting_structure": "a calculated one from the Alexandria database"}, "values": {"filled_shells": {"Rb 4p": {"electrons_per_atom": 6.0, "centre_eV": -9.76, "lower_mark_eV": -10.3, "upper_mark_eV": -9.6}, "La 5d": {"electrons_per_atom": 1.7, "centre_eV": null, "lower_mark_eV": null, "upper_mark_eV": -0.7}, "La 4f": {"electrons_per_atom": 0.2, "centre_eV": -0.61, "lower_mark_eV": -3.8, "upper_mark_eV": -0.2}, "Ce 5d": {"electrons_per_atom": 2.1, "centre_eV": null, "lower_mark_eV": null, "upper_mark_eV": -1.0}, "Ce 4f": {"electrons_per_atom": 1.0, "centre_eV": -0.47, "lower_mark_eV": -1.2, "upper_mark_eV": -0.2}, "S 3p": {"electrons_per_atom": 4.8, "centre_eV": -1.05, "lower_mark_eV": -1.9, "upper_mark_eV": -0.3}}, "shares_within_0.3_eV_of_the_valence_band_top_percent": {"S 3p": 87, "Ce 4f": 6, "La 4f": 3, "La 5d": 1, "the rest": 3}, "shares_within_0.3_eV_of_the_conduction_band_bottom_percent": {"Ce 4f": 96, "S 3p": 3, "La 5d": 1, "the rest": 1}, "shares_of_the_highest_filled_state_percent": {"S 3p": 93, "La 4f": 5, "the rest": 2}, "shares_of_the_lowest_empty_state_percent": {"Ce 4f": 99, "La 5d": 1}}, "ground_state": {"method": "r²SCAN+rVV10", "program": "our DFT code", "energy_above_hull_meV_per_atom": 54, "magnetic_order": "none"}, "notes_on_the_results": {"notes": ["Part of La 5d lies far down, among the s bands, which pull its lower mark down to −10.7 eV, and can pull its centre too, which comes out at −2.43 eV, so neither is given as a value.", "Part of Ce 5d lies far down, among the s bands, which pull its lower mark down to −10.8 eV, and can pull its centre too, which comes out at −2.75 eV, so neither is given as a value.", "The highest energy at which Rb 4p holds most of the states is −9.41 eV, and the next band begins 7.00 eV above that.", "The remaining notes are on the crystal's structure and ground state.", "Its Ce comes out tetravalent, with no moment, which is doubtful in a compound without N, O, F or Cl: in our tests Ce was trivalent in all 30 such compounds that had a gap and a measured structure, though most of their formulas ask for that. So the real crystal, if it exists, may have moments on Ce, and then a narrower gap or none, whatever the method's usual error."]}, "run_times": {"this_property": ["Our DFT code, r²SCAN+rVV10 single point with density of states (11 atoms, 4×4×4 k-mesh, 648-point k-mesh for the density of states): 69 s on 16 vCPUs (Intel Xeon)."]}}